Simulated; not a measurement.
{"formula": "SmCrGe3", "space_group": "P6_3/mmc", "property": "plasma frequency and Fermi velocity", "method": {"name": "r²SCAN", "program": "Our DFT code and BoltzTraP2 26.3.1", "known_error": "In our tests on 28 metals, its plasma frequencies missed the measured ones by 13% in the median and were mostly too high, most of all in the magnets Fe and FeSn, at 1.7 and 2.6 times the measured."}, "notes": ["BoltzTraP2 interpolated the bands from 288 irreducible k-points. The sums over the Fermi surface are at 300 K, without spin–orbit coupling. The plasma frequency is Drude's, unscreened. All electrons are taken to have one mean free path λ, which isn't calculated. Correlations that make electrons heavier are left out.", "These are the figures of the magnetic order that is given, and can change much with that order.", "The remaining notes are on the crystal's structure and ground state.", "Sm is calculated as trivalent, with its 4f electrons held in the core, so their moment and levels are left out. Its PAW file is pslibrary's, regenerated with an added f projector that was set by agreement with VASP.", "r²SCAN puts the magnetic metals Cr, Fe and Co too low in energy beside many of their compounds, so one that has been made can seem unstable, most of all where that element is among its competing phases.", "r²SCAN can give a metal moments that are too large, or that the real one lacks, and can choose the wrong order."], "values": {"plasma_frequency_eV": 2.19, "rms_fermi_velocity_1e5_m_per_s": 4.09, "resistivity_times_mean_free_path_1e-16_ohm_m2": 44.9, "lowest_plasma_frequency_eV": 1.34, "highest_plasma_frequency_eV": 2.52, "resistivity_times_mean_free_path_along_best_axis_1e-16_ohm_m2": 34.8, "resistivity_times_mean_free_path_along_worst_axis_1e-16_ohm_m2": 106}, "structure": {"cell": {"a": 6.114, "c": 5.832}, "sites": [["Sm", "2c", "1/3", "2/3", 0.25], ["Cr", "2a", 0, 0, 0], ["Ge", "6h", 0.8045, 0.609, 0.25]], "relaxed_in": "r²SCAN", "starting_structure": "a calculated one from the Materials Project"}, "ground_state": {"method": "r²SCAN", "program": "our DFT code", "energy_above_hull_meV_per_atom": 60, "magnetic_order_without_4f_moments": "antiferromagnetic"}, "notes_on_the_results": {"notes": ["The plasma frequency is 2.52 eV in the ab plane and 1.34 along c, with a root mean square of 2.19. On their own k-mesh, these sums have 0.21 states per eV and atom at the Fermi level.", "The resistivity times λ is 34.8 × 10⁻¹⁶ Ω m² in the ab plane and 106 along c, with a harmonic mean of 44.9."]}, "run_times": {"this_property": ["Our DFT code, r²SCAN single point with band energies, 7 runs (20 atoms, 320 k-points, spin-polarised): from 55 s (bands at 30 k-points) to 6.2 min (bands at 320 k-points) on 16 vCPUs (AMD EPYC), summing to 21 min.", "BoltzTraP2, band interpolation and Boltzmann transport, 4 runs (20 atoms): from 3 s (12 bands, 30 irreducible k-points) to 5 s (14 bands, 288 irreducible k-points) on 4 vCPUs (Intel Xeon), summing to 15 s.", "Together these used 5.5 vCPU-hours."]}}